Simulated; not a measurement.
{"formula": "Mo2FeB2", "space_group": "P4/mbm", "property": "vacancy", "of": {"defect": "Fe vacancy", "charge": 0}, "method": {"name": "r²SCAN supercell, relaxed in a fixed cell", "program": "dft", "known_error": "In 25 pure metals the vacancy's energy was 0.3 eV from the measured one on average and up to 1.1 eV off; no alloy or metallic compound was checked, and of magnetic compounds only two oxides, whose O vacancies were 0.3 and 0.9 eV too high."}, "notes": ["It is in an antiferromagnetic supercell of 80 atoms that repeats every 10.3 Å.", "In the compound the chemical potential of Fe is at most its element's, and wherever it is lower, the vacancy costs less by as much.", "The remaining notes are on the crystal's structure and ground state.", "r²SCAN can give a metal moments that are too large, or that the real one lacks, and can choose the wrong order."], "caution": "The crystal's structure or ground state is in some doubt; see the notes after the results.", "values": {"formation_energy_with_its_atom_put_in_its_element_eV": 1.97, "the_same_with_no_atom_moved_eV": 2.04, "element_as": "ferromagnetic bcc Fe (space group Im-3m)", "change_of_net_moment_muB": 2.7}, "structure": {"cell": {"a": 5.797, "c": 3.13}, "sites": [["Mo", "4g", 0.1775, 0.6775, 0], ["Fe", "2b", 0, 0, 0.5], ["B", "4h", 0.3889, 0.8889, 0.5]], "relaxed_in": "r²SCAN", "starting_structure": "a calculated one from the Materials Project"}, "ground_state": {"method": "r²SCAN", "program": "dft", "energy_above_hull_meV_per_atom": 0, "magnetic_order": "antiferromagnetic"}, "notes_on_the_results": {"notes": ["Relaxing moves the nearest atoms: 4 B by 0.01 Å inwards; 8 Mo by 0.03 Å inwards.", "A learned potential (PET-OMat) gave DFT its first guess, and found no other low minimum by pushing the atoms around this vacancy.", "The remaining notes are on the crystal's structure and ground state.", "Learned potentials relaxed some other structures of this formula and put them higher, and DFT didn't calculate them, so one may still be lower."]}, "run_times": {"this_property": ["The learned potential PET-OMat, relaxations of a supercell with a vacancy (79 atoms, 1 defect position): 38 s on 16 vCPUs (AMD EPYC).", "r²SCAN relaxation in a fixed cell, 2 runs (3×3×3 k-mesh, spin-polarised): 54 s (79 atoms, 5 steps) and 63 s (80 atoms, 4 steps) on 16 vCPUs (AMD EPYC).", "r²SCAN single point, 3 runs (spin-polarised): from 27 s (20 atoms, 768 k-points) to 3.0 min (79 atoms, 192 k-points) on 16 vCPUs (AMD EPYC), summing to 4.3 min.", "r²SCAN single point (20 atoms, 108 k-points, spin-polarised): 25 s on 4 vCPUs (AMD EPYC).", "Together these used 1.9 vCPU-hours.", "Its runs, timed or not, include those on the perfect crystal, but not any shared ones behind its element's energy."]}}